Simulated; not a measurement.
{"formula": "Li2TlIO6", "space_group": "R3", "property": "band gap", "method": {"name": "HSE06, without phonons or spin–orbit coupling, but for the values that name the coupling", "program": "dft", "known_error": "In our tests on 150 semiconductors to which it gave 1 to 4 eV, HSE06 missed the measured gap by 0.3 eV on average, and was up to about 1 eV too narrow in ionic ones."}, "notes": ["The change that spin–orbit coupling makes to the gap is from HSE06 made self-consistent with it.", "In our tests on five halides of Tl or Pb, HSE06's gap with the coupling was 0.4 to 1.0 eV narrower than the measured one.", "Coordinates of k are in the reciprocal axes of the conventional cell."], "values": {"band_gap_eV": 2.41, "gap_type": "indirect", "valence_top_at": "zone-boundary point k = (0, 0.5, 1)", "conduction_bottom_at": "Γ", "least_direct_gap_eV": 2.65, "least_direct_gap_at": "Γ", "band_gap_with_spin_orbit_eV": 2.41, "least_direct_gap_with_spin_orbit_eV": 2.65}, "structure": {"cell": {"a": 5.224, "c": 14.068}, "sites": [["Li", "3a", 0, 0, 0], ["Li", "3a", 0, 0, 0.4845], ["Tl", "3a", 0, 0, 0.2109], ["I", "3a", 0, 0, 0.6984], ["O", "9b", 0.0134, 0.3125, 0.768], ["O", "9b", 0.0191, 0.7247, 0.6145]], "relaxed_in": "r²SCAN", "starting_structure": "a calculated one from the Alexandria database"}, "ground_state": {"method": "r²SCAN", "program": "dft", "energy_above_hull_meV_per_atom": 19, "band_gap_eV": 1.48, "band_gap_with_spin_orbit_eV": 1.49, "magnetic_order": "none"}, "run_times": {"this_property": ["HSE06 single point with band energies, 2 runs (10 atoms): 13 s (50 k-points, bands at 1 k-point) and 40 s (5×5×5 k-mesh, bands at 4 k-points) on 16 vCPUs (Intel Xeon).", "HSE06+SOC single point with band energies (10 atoms, 50 k-points, bands at 1 k-point): 99 s on 16 vCPUs (Intel Xeon).", "Together these used 41 vCPU-minutes."]}}